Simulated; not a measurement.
{"formula": "SrCa2LaCo", "space_group": "P4/mmm", "property": "relaxed structure and formation energy", "method": {"name": "r²SCAN", "program": "dft", "known_error": "On magnetic metals in our tests, it missed measured formation enthalpies by 0.08 eV per atom and volumes by 2% on average. Its competing phases and elements may have used any of our builds. Put on one zero, their energies agreed within 0.13 meV per atom in nine of ten, but about one magnetic run in fifty ended in another state."}, "notes": ["A learned potential took the relaxation's first steps, and DFT finished it. No distortion of lower symmetry was looked for, except any that an order of spins or orbitals brings, so the crystal may be unstable against one.", "The hull is built from a list of measured and predicted phases of these elements, in the same method. Most of those were relaxed by a learned potential and then loosely by DFT, which in a few left the potential's cell as it was.", "In our tests the cohesive energies of 22 transition metals missed by 0.4 eV per atom on average, and a compound carries its elements' errors in proportion.", "The states at the Fermi level are averaged over about 0.1 eV.", "Our list of phases has no other structure of this formula, so none was compared.", "r²SCAN puts the magnetic metals Cr, Fe and Co too low in energy beside many of their compounds, so one that has been made can seem unstable, most of all where that element is among its competing phases. In our tests, the formation energies of CoSb, Co₂P, Zr₂Co, HfCo₂, FeGe, FeSi and Cr₃Si lay about 0.1 to 0.2 eV per atom above measured ones, but those of Pt's alloys with Cr or Fe (CrPt₃, FePt, FePt₃ and Fe₃Pt) lay about as far below.", "r²SCAN can give a metal moments that are too large, or that the real one lacks, and can choose the wrong order."], "caution": "Some of these results are doubtful; see the notes after them.", "values": {"formation_energy_eV_per_atom": 0.088, "energy_above_hull_meV_per_atom": 119, "cohesive_energy_eV_per_atom": 2.84, "band_gap_eV": 0.0, "states_at_fermi_level_per_eV_per_atom": 0.56, "unenhanced_sommerfeld_coefficient_mJ_per_K2_per_mol_of_atoms": 1.33, "density_g_per_cm3": 3.31, "volume_Å3_per_atom": 36.65, "magnetic_order": "ferromagnetic", "kind_of_order_is_decided_in_this_method": false, "net_moment_μB_per_formula_unit": 0.61, "dimensions_of_bonding": 3, "is_polar": false, "nearest_neighbours_Å": {"La–Co": 2.61, "Ca–Co": 2.96, "Sr–Ca": 3.95}, "neighbours": {"Sr": "8 Ca at 3.95 Å and 4 La at 4.19 Å [cuboctahedron]", "Ca": "2 Co at 2.96 Å (180° apart), 4 Sr at 3.95 Å and 4 La at 3.95 Å", "La": "2 Co at 2.61 Å (180° apart), 8 Ca at 3.95 Å and 4 Sr at 4.19 Å", "Co": "2 La at 2.61 Å (180° apart) and 4 Ca at 2.96 Å"}, "lowest_mixture_of_other_formulas": [{"formula": "LaCo", "space_group": "P6_3/mmc", "share_of_atoms": 0.4, "formation_energy_eV_per_atom": -0.07, "structure_is_from": "our own calculations"}, {"formula": "Sr2Ca", "space_group": "P-3m1", "share_of_atoms": 0.3, "formation_energy_eV_per_atom": -0.01, "structure_is_from": "our own calculations"}, {"formula": "Ca", "share_of_atoms": 0.3}], "energy_above_that_mixture_meV_per_atom": 119}, "structure": {"cell": {"a": 5.93, "c": 5.212}, "sites": [["Sr", "1a", 0, 0, 0], ["Ca", "2e", 0, 0.5, 0.5], ["La", "1c", 0.5, 0.5, 0], ["Co", "1d", 0.5, 0.5, 0.5]], "relaxed_in": "r²SCAN", "before_relaxation": {"source": "a calculated one from the Alexandria database", "space_group": "P4/mmm", "cell": {"a": 5.807, "c": 5.248}, "sites": [["Sr", "1a", 0, 0, 0], ["Ca", "2e", 0, 0.5, 0.5], ["La", "1c", 0.5, 0.5, 0], ["Co", "1d", 0.5, 0.5, 0.5]]}}, "notes_on_the_results": {"notes": ["The formation energy is relative to fcc Sr (ferromagnetic in r²SCAN, unlike the real metal; the moments lower that metal by about 8 meV per Sr atom), fcc Ca, double hcp La and ferromagnetic fcc Co (lower in r²SCAN than its usual form).", "The magnetic order is undecided, since the lowest states are too close to rank with confidence."]}, "run_times": {"relaxation_and_ground_state": ["The learned potential PET-OMat, first guess at the structure, which DFT may not use (5 atoms): 9 s on 4 vCPUs (AMD EPYC).", "r²SCAN single point, 9 runs: from 6 s (5 atoms, 250 k-points, light settings) to 25 s (10 atoms, 128 k-points, spin-polarised, light settings) on 4 vCPUs (AMD EPYC), summing to 2.5 min.", "r²SCAN single point (20 atoms, 64 k-points, spin-polarised, light settings): 26 s on 16 vCPUs (AMD EPYC).", "r²SCAN relaxation, 4 runs (spin-polarised): from 12 s (5 atoms, 490 k-points, 5 steps) to 29 s (10 atoms, 294 k-points, 4 steps) on 16 vCPUs (AMD EPYC), summing to 77 s.", "r²SCAN relaxation (5 atoms, 200 k-points, spin-polarised, 5 steps): 35 s on 4 vCPUs (AMD EPYC).", "r²SCAN single point with band energies (5 atoms, 588 k-points, bands at 138 k-points, spin-polarised): 20 s on 16 vCPUs (AMD EPYC).", "Together these used 46 vCPU-minutes."]}}